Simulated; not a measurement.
{"title": "Selective deposition: binding and first reactions of aniline on bare Cu(111)", "notation": "A star marks what is bound to the surface.", "series": [{"series": "Selective deposition: aniline on each surface", "what_changes": "the surface"}, {"series": "Selective deposition: each inhibitor on bare Cu(111)", "what_changes": "the inhibitor"}], "method": {"slab": "The slab was cut from the bulk crystal, with 4 atomic layers. The lowest 2 are held at the bulk's places. For this record DFT relaxed all but the 32 held atoms of the slab's 64 (Cu₆₄), in a periodic cell of 10.07 by 10.07 Å at 120° (0.88 nm²) that is 27.5 Å high.", "dft": "Plane-wave PAW DFT, with a cutoff of 510 eV (around which the plane waves fade out), a 4×4 mesh of k-points shifted from Γ by 0.5 and 0.5 of a step, Gaussian smearing of 0.2 eV and a dipole correction. Each gas is one molecule in a box, at the same cutoff. Structures were converged on r²SCAN+rVV10's own forces, to 0.03 eV/Å unless a doubt says otherwise, by our optimiser, in which a learned potential only chooses the next point. Each energy is then a single point with a search for lower electronic states, magnetic ones included. The values in optB88-vdW, rev-vdW-DF2 and RPBE are such single points on r²SCAN+rVV10's structures, and not those methods' own minima or saddles. RPBE has no dispersion term, so can put a state that dispersion binds, as it does a large adsorbed molecule, far too high.", "search_for_poses": "Poses of the whole molecule were proposed by the learned potential PET-MAD-S 1.6.0 and another learned potential, from 240 starts and by brief heating. DFT relaxed 6 of the lowest. The bound state is the lowest that stayed whole, of those and of the reactions' own starts, and a lower one may exist.", "search_for_reactions": "The sorts of reaction were chosen by rule, from the molecule's groups and the face's sites. Each was searched with the potential PET-MAD (PET-MAD-S 1.6, learned from r²SCAN without spin), with D3(BJ) added, from many docked starts at a few sites of each kind and from the lowest poses, by climbing from half-made bonds and by driving them. DFT followed the likeliest paths of the likeliest sorts, going by their tops and by how firmly their products are held. A product is its own path's, and a lower one may lie at another site. A saddle has a negative curvature in DFT, and was followed down on both sides. No barrier was searched for between the gas, the bound state and a path's own start. A lower path, or another reaction altogether, may exist.", "warnings": "The optimiser's points go through the program's interface for dynamics, which can warn of a trajectory's energy whenever the search jumps to an unrelated structure. A real change of electronic state at a given structure shows against its single point, and is then listed as a doubt.", "states": "All of these are r²SCAN+rVV10's, unless a key names another method. An atom's number is its place in the cell, and a bonded neighbour is any atom within about 1.3 times the sum of the covalent radii, which at a saddle can be a mere contact. Energies count from the surface before the step, with any arriving gas far away. An imaginary wavenumber is from DFT's curvature along a direction that the optimiser's model gave, so its size is a lower limit. Where a molecule has no bound empty level, its LUMO is a state of its box. A d band's centre is taken from 10 eV below the Fermi level to 5 eV above. The dipole is the whole cell's, and is positive where its positive end is on top. Lists of vibrations hold the other atoms still, and so can give a smaller imaginary one. Positions are those of the molecule and the atoms that hold it, with the vacuum along +z."}, "known_errors": ["This method's transition states missed our check against measurements: r²SCAN+rVV10 put 18 of 19, mostly of small molecules on silicon and metals, lower against the gas than experiments do, and was off by 0.38 eV on average (76% of their mean size, or 3.7 decades in a rate at 250 °C), and rev-vdW-DF2 by 0.30 eV (59%). A second check judged r²SCAN+rVV10's mean errors by pass marks that we fixed beforehand. Its measurements are mostly of small molecules, and its desorptions mostly of weakly bound ones, near 200 K. The 55 free-energy barriers to desorption from metals were 22% off, mostly too high, which passes, but is no better than guessing one value for all (rev-vdW-DF2 was 30% off, mostly too low, and misses). Without Au and Ag r²SCAN+rVV10's error is 32%, which would miss. The 31 on bare oxides and graphite were 18% off, which passes (rev-vdW-DF2 was 29% off, and misses). The 20 prefactors of desorption were 1.5 decades off, mostly too high, which only just passes, but is no better than guessing one value for all. The 16 free-energy barriers to a first reaction on metals were 26% off, mostly too low, which misses (rev-vdW-DF2 was 26% off, mostly too low, and misses). The 14 free-energy barriers to a layer's decomposition on metals were 51% off, mostly too high, which misses, and is no better than guessing one value for all (rev-vdW-DF2 was 50% off, and misses). The worst was four times too high, in a perfect layer that left its fragments no free site, and 3 more layers gave no value. The 10 chances that a precursor reacts at a collision were 4.2 decades off, too high in 8, which misses, and is no better than guessing one value for all (rev-vdW-DF2 was 4.0 decades off, too high in 8, and misses). About half of those references are our estimates from the dose that saturates a face, whereas the calculation is for its best site. The 12 chances that H₂ or CH₄ reacts at a collision with a metal were 1.6 decades off, too high in 12, which passes (rev-vdW-DF2 was 1.0 decades off, too high in 10, and passes). The 43 full layers' densities were 27% off, which misses. On metals the outcome was right for 42 of 43 molecules that react on heating, and 18 of 27 that leave whole, which misses. Another 5 of its slowest cases hadn't ended. No rate was checked for a precursor of Mo, Ru or Hf, on a native oxide, or for any precursor on a layer.", "In r²SCAN+rVV10, 39 bound states moved by 0.02 eV on average (1% of the binding), and by 0.2 eV at most. The tops of 34 fastest reactions moved by 0.11 eV (11% of the barrier): four were lower by 0.1 to 0.5 eV, and three were higher, the worst by 0.8 and 1.2 eV. Once a slower reaction's top fell by 0.5 eV, which made it the fastest. Both searches share their potentials and their rules for sites, so they can miss the same path.", "Outside the rates, energies are electronic ones, extrapolated to no smearing, with no zero-point, thermal or entropy terms and no spin–orbit coupling. They hold for this slab and coverage, and the slab's size wasn't varied for this case.", "The face is one ideal slab, without steps, defects or impurities other than any that its description names, and it carries one such molecule in each cell.", "These are calculated steps on ideal slabs, and no forecast of whether or where a film grows, even where the methods agree. A rule that we built on such steps called 22 of 50 published cases of selective deposition rightly (44%), where always saying “no selectivity” gets 25."], "binding": {"value": {"quantity": "adsorption energy, which is negative where it binds. With its sign turned it's the barrier to desorption, if none lies in the way of adsorption", "eV": {"r²SCAN+rVV10": -1.18, "optB88-vdW": -0.96, "rev-vdW-DF2": -0.86, "RPBE": 0.51}, "agreement": "The slab's 3 methods with dispersion agree on the sign, and span 0.32 eV, or 27% of r²SCAN+rVV10's value. RPBE, without dispersion, has the opposite sign to r²SCAN+rVV10."}, "relaxed_poses_above_the_lowest_in_r²SCAN+rVV10_eV": "0.00, 0.01, 0.01, 0.03, 0.05, 0.14. These are the relaxations' own energies, before any search for a lower magnetic state.", "held_by": "1 bond between its N and the face's Cu", "shortest_distances_Å": {"its N to the face's Cu": 2.21}, "states": {"the surface alone": {"bonded_neighbours_Å": {"Cu49": "9 Cu at 2.50 to 2.52", "Cu61": "9 Cu at 2.50 to 2.52"}, "bader_charges_e": {"Cu49": -0.03, "Cu61": -0.03}, "work_function_eV": 4.93, "d_band_centres_from_the_fermi_level_eV": {"Cu49": -2.64, "Cu61": -2.64}, "dipole_e_Å": 0.0}, "the free molecule": {"bonded_neighbours_Å": {"N65": "H72 1.01, H73 1.01, C66 1.39", "C67": "H74 1.08, C68 1.39, C66 1.40"}, "bader_charges_e": {"N65": -1.15, "C67": -0.02}, "homo_lumo_gap_eV": {"r²SCAN+rVV10": 4.29}}, "the bound molecule": {"bonded_neighbours_Å": {"Cu49": "9 Cu at 2.49 to 2.57", "Cu61": "N65 2.21, 9 Cu at 2.52 to 2.57", "N65": "H72 1.01, H73 1.01, C66 1.41, Cu61 2.21", "C67": "H74 1.09, C68 1.39, C66 1.40"}, "bader_charges_e": {"Cu49": 0.02, "Cu61": 0.12, "N65": -1.15, "C67": -0.04, "sum over the atoms from the gas": 0.06}, "work_function_eV": 3.68, "dipole_e_Å": 0.61}}, "vibrations": {"method": "r²SCAN+rVV10, harmonic, with imaginary wavenumbers written as negative", "moving_atoms": "C6H7N", "zero_point_energy_less_the_reactants_eV": 0.03, "wavenumbers_per_cm": [3576, 3479, 3182, 3166, 3161, 3145, 3143, 1631, 1614, 1607, 1513, 1487, 1375, 1360, 1258, 1193, 1178, 1132, 1065, 1041, 1011, 985, 956, 884, 840, 822, 800, 737, 705, 626, 536, 513, 502, 403, 366, 271, 148, 97, 68, 63, 46, 30]}, "positions_Å": "Cu49 0.02 5.83 12.13; Cu61 -2.55 5.84 12.24; N65 -2.49 5.80 14.46; C66 -1.31 5.12 14.81; C67 -0.10 5.82 14.92; C68 1.09 5.12 15.13; C69 1.09 3.73 15.22; C70 -0.12 3.04 15.13; C71 -1.31 3.72 14.92; H72 -2.51 6.77 14.74; H73 -3.34 5.33 14.74; H74 -0.10 6.90 14.85; H75 2.02 5.68 15.20; H76 2.02 3.20 15.36; H77 -0.13 1.96 15.20; H78 -2.25 3.18 14.85"}, "reactions": [{"sort": "scission of its N–H bond", "equation": "aniline → NHPh* + H*, by N–H scission", "reacting_bonds": {"where_the_path's_search_began": "with the molecule's H brought to a Cu atom bonded to nine Cu, and its N to a Cu atom bonded to nine Cu", "bonds_to_break": ["N65–H72"], "pairs_that_the_search_drew_together": ["H72–Cu60", "N65–Cu59"]}, "outcome": "One saddle was found on the path. The product has a lower form, which a learned potential found and DFT relaxed, and the way to it wasn't calculated. The reaction energy is that form's.", "values": [{"quantity": "barrier, from the bound molecule to the highest saddle", "eV": {"r²SCAN+rVV10": 1.25, "optB88-vdW": 1.56, "rev-vdW-DF2": 1.4, "RPBE": 1.8}, "agreement": "The slab's 3 methods with dispersion span 0.31 eV, or 25% of r²SCAN+rVV10's value."}, {"quantity": "energy of the highest saddle, from the reactants apart", "eV": {"r²SCAN+rVV10": 0.07, "optB88-vdW": 0.6, "rev-vdW-DF2": 0.54, "RPBE": 2.31}, "agreement": "The slab's 3 methods with dispersion agree on the sign, and span 0.53 eV, about a value near zero. RPBE, without dispersion, has the same sign as r²SCAN+rVV10."}, {"quantity": "reaction energy with all the products on the surface, from the reactants apart", "eV": {"r²SCAN+rVV10": -0.79, "optB88-vdW": -0.29, "rev-vdW-DF2": -0.26, "RPBE": 1.33}, "agreement": "The slab's 3 methods with dispersion agree on the sign, and span 0.53 eV, or 67% of r²SCAN+rVV10's value. RPBE, without dispersion, has the opposite sign to r²SCAN+rVV10."}], "states": [{"state": "the path's start", "is": "a minimum", "energy_eV": -1.15, "lengths_Å": {"N65–H72": 1.01, "H72–Cu60": 2.85, "N65–Cu59": 3.9}, "bonded_neighbours_Å": {"Cu59": "9 Cu at 2.50 to 2.52", "Cu60": "9 Cu at 2.48 to 2.54", "N65": "H73 1.01, H72 1.01, C66 1.37", "H72": "N65 1.01"}, "bader_charges_e": {"Cu59": -0.06, "Cu60": -0.01, "N65": -1.2, "H72": 0.41, "sum over the atoms from the gas": 0.05}, "work_function_eV": 3.94, "dipole_e_Å": 0.49}, {"state": "the saddle", "is": "a saddle", "energy_eV": 0.07, "lengths_Å": {"N65–H72": 1.62, "H72–Cu60": 1.78, "N65–Cu59": 3.32}, "imaginary_wavenumber_per_cm": 1073, "bonded_neighbours_Å": {"Cu59": "9 Cu at 2.47 to 2.55", "Cu60": "H72 1.78, 9 Cu at 2.47 to 2.59", "N65": "H73 1.02, C66 1.34", "H72": "Cu60 1.78"}, "bader_charges_e": {"Cu59": 0.04, "Cu60": 0.12, "N65": -1.12, "H72": -0.03, "sum over the atoms from the gas": -0.47}, "work_function_eV": 4.13, "dipole_e_Å": 0.4, "other_bonds_since_the_reactants": "Cu57–C67, Cu61–C71 and Cu62–C69 formed"}, {"state": "the path's end", "is": "a minimum", "energy_eV": -0.62, "lengths_Å": {"N65–H72": 3.02, "H72–Cu60": 1.77, "N65–Cu59": 4.17}, "bonded_neighbours_Å": {"Cu59": "H72 1.69, 9 Cu at 2.50 to 2.55", "Cu60": "H72 1.77, N65 2.04, 9 Cu at 2.52 to 2.71", "N65": "H73 1.02, C66 1.37, Cu60 2.04, Cu57 2.32", "H72": "Cu59 1.69, Cu64 1.70, Cu60 1.77"}, "bader_charges_e": {"Cu59": 0.07, "Cu60": 0.3, "N65": -1.17, "H72": -0.3, "sum over the atoms from the gas": -0.79}, "work_function_eV": 4.03, "dipole_e_Å": 0.45, "other_bonds_since_the_reactants": "Cu57–N65, Cu57–C66, Cu59–H72, Cu60–N65 and Cu64–H72 formed"}, {"state": "the settled product", "bonded_neighbours_Å": {"Cu59": "H72 1.73, 9 Cu at 2.48 to 2.56", "Cu60": "N65 2.00, 9 Cu at 2.52 to 2.60", "N65": "H73 1.02, C66 1.41, Cu60 2.00, Cu56 2.05", "H72": "Cu63 1.73, Cu59 1.73, Cu64 1.74"}, "bader_charges_e": {"Cu59": 0.07, "Cu60": 0.21, "N65": -1.19, "H72": -0.31}, "work_function_eV": 4.01, "dipole_e_Å": 0.46}], "vibrations_at_its_top": {"method": "r²SCAN+rVV10, harmonic, with imaginary wavenumbers written as negative", "moving_atoms": "C6H7N", "zero_point_energy_less_the_reactants_eV": -0.26, "wavenumbers_per_cm": [3426, 3166, 3154, 3142, 3128, 3117, 1533, 1493, 1470, 1433, 1357, 1337, 1326, 1166, 1159, 1139, 1040, 998, 985, 958, 927, 917, 839, 816, 792, 776, 748, 689, 620, 597, 527, 504, 422, 399, 275, 190, 174, 144, 83, 71, 65, -1076]}, "positions_Å": {"the saddle": "Cu57 4.96 5.79 12.22; Cu59 7.55 1.47 12.18; Cu60 6.29 3.60 12.14; Cu61 7.63 5.82 12.19; Cu62 6.28 8.04 12.22; N65 6.62 3.55 14.59; C66 6.43 4.87 14.49; C67 5.15 5.53 14.45; C68 5.06 6.92 14.48; C69 6.21 7.74 14.44; C70 7.47 7.11 14.43; C71 7.60 5.71 14.39; H72 7.44 2.95 13.33; H73 5.73 3.04 14.64; H74 4.26 4.93 14.65; H75 4.09 7.39 14.63; H76 6.13 8.80 14.66; H77 8.37 7.71 14.55; H78 8.56 5.25 14.60", "the settled product": "Cu56 3.76 3.60 12.17; Cu59 7.55 1.46 12.18; Cu60 6.28 3.63 12.30; Cu63 10.06 1.48 12.18; Cu64 8.81 3.63 12.19; N65 4.98 3.76 13.82; C66 4.62 4.99 14.40; C67 3.31 5.26 14.85; C68 2.95 6.52 15.28; C69 3.88 7.56 15.30; C70 5.19 7.31 14.94; C71 5.57 6.03 14.50; H72 8.80 2.18 13.14; H73 4.71 2.97 14.40; H74 2.58 4.45 14.82; H75 1.92 6.71 15.59; H76 3.58 8.56 15.62; H77 5.95 8.09 15.00; H78 6.62 5.79 14.34"}}, {"sort": "scission of one of its C–H bonds", "equation": "aniline → C₆H₆N* + H*, by C–H scission", "reacting_bonds": {"where_the_path's_search_began": "at a C bonded to two C and one H, over one Cu atom", "bonds_to_break": ["C71–H78"], "pairs_that_the_search_drew_together": ["H78–Cu64", "C71–Cu64"]}, "outcome": "One saddle was found on the path.", "values": [{"quantity": "barrier, from the bound molecule to the highest saddle", "eV": {"r²SCAN+rVV10": 1.5, "optB88-vdW": 1.61, "rev-vdW-DF2": 1.5, "RPBE": 1.34}, "agreement": "The slab's 3 methods with dispersion span 0.11 eV, or 7% of r²SCAN+rVV10's value."}, {"quantity": "energy of the highest saddle, from the reactants apart", "eV": {"r²SCAN+rVV10": 0.32, "optB88-vdW": 0.65, "rev-vdW-DF2": 0.64, "RPBE": 1.85}, "agreement": "The slab's 3 methods with dispersion agree on the sign, and span 0.33 eV, or 103% of r²SCAN+rVV10's value. RPBE, without dispersion, has the same sign as r²SCAN+rVV10."}, {"quantity": "reaction energy with all the products on the surface, from the reactants apart", "eV": {"r²SCAN+rVV10": -0.48, "optB88-vdW": -0.02, "rev-vdW-DF2": -0.03, "RPBE": 1.31}, "agreement": "The slab's 3 methods with dispersion agree on the sign, and span 0.46 eV, or 96% of r²SCAN+rVV10's value. RPBE, without dispersion, has the opposite sign to r²SCAN+rVV10."}], "states": [{"state": "the saddle", "is": "a saddle", "energy_eV": 0.32, "lengths_Å": {"C71–H78": 1.69, "H78–Cu64": 1.65, "C71–Cu64": 2.02}, "imaginary_wavenumber_per_cm": 960, "bonded_neighbours_Å": {"Cu64": "H78 1.65, C71 2.02, 9 Cu at 2.52 to 2.58", "C71": "C66 1.40, C70 1.40, Cu64 2.02", "H78": "Cu64 1.65"}, "bader_charges_e": {"Cu64": 0.18, "C71": -0.2, "H78": -0.1, "sum over the atoms from the gas": -0.27}, "work_function_eV": 3.71, "dipole_e_Å": 0.6, "other_bonds_since_the_reactants": "Cu61–N65 formed"}, {"state": "the path's end", "is": "a minimum", "energy_eV": -0.48, "lengths_Å": {"C71–H78": 2.97, "H78–Cu64": 1.76, "C71–Cu64": 2.05}, "bonded_neighbours_Å": {"Cu64": "H78 1.76, C71 2.05, 9 Cu at 2.48 to 2.71", "C71": "C66 1.41, C70 1.41, Cu64 2.05, Cu49 2.17", "H78": "Cu59 1.71, Cu60 1.71, Cu64 1.76"}, "bader_charges_e": {"Cu64": 0.24, "C71": -0.29, "H78": -0.32, "sum over the atoms from the gas": -0.65}, "work_function_eV": 3.74, "dipole_e_Å": 0.59, "other_bonds_since_the_reactants": "Cu49–C71, Cu59–H78, Cu60–H78 and Cu61–N65 formed"}]}], "rates": {"about": "Rates are by transition-state theory, from each named method's energies on r²SCAN+rVV10's structures, with a value for each temperature. The spread is the range of the methods' logarithms. rev-vdW-DF2 and optB88-vdW are close kin, so their agreement shows little. Gases are ideal, with their translation, rigid rotation, symmetry number and spin. Calculated vibrations are r²SCAN+rVV10's harmonic ones, of the whole molecule and of the surface's light atoms that it engages. A small imaginary one counts as real, and any under 50 cm⁻¹ is raised to that. Estimated vibrations come from a rule of ours, which turns a gas's rigid motions into soft vibrations and is fitted to calculated ones, so their prefactors are only typical ones. On 919 calculated states, most of them outside that fit, it misses the free energy's thermal part by 12% on average (about 13-fold in a rate at 280 °C), and by far more with bulky ligands, so it's shifted to match a like calculated state where there is one. Every site is taken to cover 0.2 nm², to match the calculated one, to ignore its neighbours and to trap each molecule that strikes it while it's empty. Desorption follows from that by detailed balance. “At once” marks a constant over kT/h, about 10¹³ s⁻¹, where this theory fails and no spread is given. A reaction's rate is how fast an unreacted site is converted for good, if that were its only reaction. A product can fall back until its by-product leaves, or until a further step uses it up, which is assumed to take a second. Only the time that a site spends unreacted is counted, so a rate can exceed that step's. An H atom that splits off an arriving molecule on a metal is assumed not to return. The rate includes the wait for a molecule, so it can't exceed the collisions, and methods that all reach that limit may still differ on the barrier. Tunnelling, other conformers and a weakly bound molecule's free gliding are left out, so the spread isn't the whole error. These are single steps on an ideal face, and not rates of growth.", "celsius": [150, 250, 350, 450], "gas_pressure_Pa": 10, "log10_collisions_with_a_site_per_second": [4.4, 4.4, 4.3, 4.3], "the_whole_molecule": {"vibrations": "calculated", "entropy_of_adsorption_J_per_mol_K_at_250_C_and_1_bar": -172, "desorption": {"log10_prefactor_per_second_at_250_C": 17.2, "arrhenius_activation_energy_eV_at_250_C": {"r²SCAN+rVV10": 1.08, "rev-vdW-DF2": 0.76, "optB88-vdW": 0.86}, "log10_rate_constant_per_second": {"r²SCAN+rVV10": [4.3, 6.8, 8.4, 9.6], "rev-vdW-DF2": [8.1, 9.8, 11.0, 11.8], "optB88-vdW": [6.9, 8.9, 10.2, 11.1], "spread": [3.8, 3.0, 2.6, 2.2]}}, "log10_share_of_sites_taken_if_it_did_not_react": {"r²SCAN+rVV10": [-0.3, -2.4, -4.1, -5.3], "rev-vdW-DF2": [-3.7, -5.5, -6.7, -7.5], "optB88-vdW": [-2.5, -4.5, -5.9, -6.8], "spread": [3.4, 3.1, 2.6, 2.2]}}, "reactions": [{"equation": "aniline → NHPh* + H*, by N–H scission", "note": "By r²SCAN+rVV10 at 150 °C its H could return within a second, so its rate holds only if that H is carried off.", "vibrations": "calculated", "over_its_transition_state_from_the_bound_molecule": {"log10_prefactor_per_second_at_250_C": 12.5, "arrhenius_activation_energy_eV_at_250_C": {"r²SCAN+rVV10": 1.0, "rev-vdW-DF2": 1.15, "optB88-vdW": 1.32}, "log10_rate_constant_per_second": {"r²SCAN+rVV10": [0.6, 2.9, 4.4, 5.6], "rev-vdW-DF2": [-1.2, 1.4, 3.2, 4.5], "optB88-vdW": [-3.2, -0.2, 1.9, 3.4], "spread": [3.8, 3.1, 2.5, 2.2]}}, "log10_reverse_rate_constant_per_second": {"r²SCAN+rVV10": [3.6, 5.4, 6.6, 7.5], "rev-vdW-DF2": [4.2, 5.9, 7.1, 7.9], "optB88-vdW": [3.1, 5.0, 6.3, 7.3], "spread": [1.1, 0.9, 0.8, 0.6]}, "log10_chance_that_a_colliding_molecule_reacts_before_it_leaves": {"r²SCAN+rVV10": [-3.7, -3.9, -4.0, -4.1], "rev-vdW-DF2": [-9.3, -8.5, -7.8, -7.3], "optB88-vdW": [-10.1, -9.1, -8.4, -7.8], "spread": [6.4, 5.2, 4.4, 3.7]}, "log10_rate_per_site_per_second_if_it_were_the_only_reaction": {"r²SCAN+rVV10": [0.3, 0.4, 0.3, 0.3], "rev-vdW-DF2": [-4.9, -4.1, -3.5, -3.0], "optB88-vdW": [-5.7, -4.7, -4.0, -3.5], "spread": [6.0, 5.1, 4.3, 3.8]}}, {"equation": "aniline → C₆H₆N* + H*, by C–H scission", "note": "By r²SCAN+rVV10 at 150 °C its H could return within a second, so its rate holds only if that H is carried off.", "vibrations": "calculated and estimated", "over_its_transition_state_from_the_bound_molecule": {"log10_prefactor_per_second_at_250_C": 12.7, "log10_rate_constant_per_second": {"r²SCAN+rVV10": [-3.1, -0.1, 2.0, 3.5], "rev-vdW-DF2": [-3.1, -0.1, 2.0, 3.5], "optB88-vdW": [-4.5, -1.2, 1.1, 2.7], "spread": [1.4, 1.1, 0.9, 0.8]}}, "log10_rate_per_site_per_second_if_it_were_the_only_reaction": {"r²SCAN+rVV10": [-3.4, -2.5, -2.1, -1.8], "rev-vdW-DF2": [-6.8, -5.6, -4.7, -4.0], "optB88-vdW": [-7.0, -5.7, -4.8, -4.2], "spread": [3.6, 3.2, 2.7, 2.4]}}]}, "run_times": ["placing of the adsorbate's starts, by geometry alone: 2 s on 4 vCPUs (AMD EPYC).", "relaxations with a learned potential, and not DFT, 2 runs (78 atoms): 2 to 24 s each on one shared H100.", "anneals by molecular dynamics, and relaxations with a learned potential, and not DFT, 3 runs (78 atoms): 34 to 48 s each on one shared H100.", "search for poses with the learned potential PET-MAD-S 1.6.0 and D3 (78 atoms): 1,406 s on 16 vCPUs (AMD EPYC).", "r²SCAN+rVV10 relaxation, with the learned potential PET-MAD choosing the steps, 9 runs (64 to 78 atoms): 88 to 497 s each on 16 vCPUs (AMD EPYC).", "r²SCAN+rVV10 single point, with a search for lower electronic states, 10 runs (64 to 78 atoms): 512 to 905 s each on 16 vCPUs (AMD EPYC).", "r²SCAN+rVV10 relaxation of a molecule in the DFT code, with the learned potential PET-MAD choosing the steps (14 atoms): 25 s on 8 vCPUs (AMD EPYC).", "r²SCAN+rVV10 single point of a molecule in the DFT code, with a search for lower electronic states (14 atoms): 47 s on 8 vCPUs (AMD EPYC).", "search for the step's paths with the learned potential PET-MAD and D3(BJ), 2 runs (78 atoms): 1,184 to 1,288 s each on 16 vCPUs (Intel Xeon).", "r²SCAN+rVV10 search for saddles and their ends in the DFT code, with the learned potential PET-MAD choosing the steps, 2 runs (78 atoms): 2,509 to 3,335 s each on 16 vCPUs (AMD EPYC).", "rev-vdW-DF2 single point, with a search for lower electronic states, 3 runs (64 to 78 atoms): 217 to 351 s each on 16 vCPUs (AMD EPYC).", "optB88-vdW single point, with a search for lower electronic states, 3 runs (64 to 78 atoms): 224 to 474 s each on 16 vCPUs (AMD EPYC).", "RPBE single point, with a search for lower electronic states, 3 runs (64 to 78 atoms): 202 to 358 s each on 16 vCPUs (AMD EPYC).", "rev-vdW-DF2 single point of a molecule in the DFT code, with a search for lower electronic states (14 atoms): 17 s on 8 vCPUs (AMD EPYC).", "optB88-vdW single point of a molecule in the DFT code, with a search for lower electronic states (14 atoms): 16 s on 8 vCPUs (AMD EPYC).", "RPBE single point of a molecule in the DFT code, with a search for lower electronic states (14 atoms): 9 s on 8 vCPUs (AMD EPYC).", "rev-vdW-DF2 single points on 3 structures in the DFT code, with a search for lower electronic states, 2 runs (78 atoms): 873 to 1,022 s each on 16 vCPUs (AMD EPYC).", "optB88-vdW single points on 3 structures in the DFT code, with a search for lower electronic states, 2 runs (78 atoms): 916 to 959 s each on 16 vCPUs (AMD EPYC).", "RPBE single points on 3 structures in the DFT code, with a search for lower electronic states, 2 runs (78 atoms): 804 to 989 s each on 16 vCPUs (AMD EPYC).", "r²SCAN+rVV10 force constants by finite differences in the DFT code, 4 runs (78 atoms): 3,317 to 3,502 s each on 16 vCPUs (AMD EPYC).", "r²SCAN+rVV10 force constants by finite differences in the DFT code (14 atoms): 442 s on 8 vCPUs (AMD EPYC)."]}